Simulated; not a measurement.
{"series": "SiHCl2*, on the clean faces of conductors", "what_changes": "the face", "about": "These values are gathered from the members' own records, and the series may have further members that aren't given here. A pair of members is compared in the methods that have both. The methods disagree on it if two put it in opposite orders, each by more than any stated margin, and it's otherwise too close to tell if one is within that margin. Signs are counted likewise. A percentage is null where the mean size is within the margin. Agreement between methods doesn't show that they're right.", "quantities": [{"quantity": "the energy of 2 HCl(g) + SiH4(g) → SiHCl2* + 2.5 H2(g), in eV", "methods_and_checks": ["Plane-wave PAW DFT. rev-vdW-DF2 made the structures and vibrations, from starts that learned potentials proposed, and r²SCAN+rVV10, optB88-vdW and RPBE are single points on those structures. optB88-vdW is close kin to rev-vdW-DF2, so their agreement shows little, and RPBE has no dispersion, so it binds large fragments too weakly. A star marks what is adsorbed. Each fragment is alone in its cell on a clean face, where a film that grows is crowded and rough. Energies are electronic, with no zero-point energy unless they say so. Against 9 binding energies of H, O and small molecules on Ru, Rh and Ir, derived from measurements, the mean absolute error was 0.33 eV (29% of the mean size) in rev-vdW-DF2, 0.49 (43%) in r²SCAN+rVV10, 0.33 (29%) in optB88-vdW and 0.29 (25%) in RPBE. In rev-vdW-DF2, all of them were too strong. RPBE's error is mostly that of NH₃ and two alkanes, which it binds too weakly or not at all. In rev-vdW-DF2, 7 differences between them of over 0.2 eV (0.61 on average) were 25% off, and 100% had the right sign. So rev-vdW-DF2 missed our pass mark (0.2 eV and 25%, with differences under 50% off and 85% right in sign). Trends between faces are barely tested. No measured case had a halogen, a precursor or a large ligand, or was on Mo or a compound."], "members": [{"member": "C49-TiSi₂(021)", "rev-vdW-DF2": -2.53, "r²SCAN+rVV10": -2.65, "optB88-vdW": -2.56, "RPBE": -1.6}, {"member": "C54-TiSi₂(111)", "rev-vdW-DF2": -2.3, "r²SCAN+rVV10": -2.29, "optB88-vdW": -2.34, "RPBE": -1.38}, {"member": "C54-TiSi₂(131)", "note": "In DFT 1 of its 3 starts didn't stay whole, and the lowest of those became SiHCl* + Cl*, so this minimum may be a high and short-lived one, whose energy is no guide to how strongly the face binds it.", "rev-vdW-DF2": -3.55, "r²SCAN+rVV10": -3.55, "optB88-vdW": -3.56, "RPBE": -2.38}, {"member": "CoSi(100)", "rev-vdW-DF2": -3.11, "r²SCAN+rVV10": -3.41, "optB88-vdW": -2.99, "RPBE": -2.01}, {"member": "CoSi₂(110)", "rev-vdW-DF2": -2.64, "r²SCAN+rVV10": -2.9, "optB88-vdW": -2.64, "RPBE": -1.8}, {"member": "CoSi₂(111)", "rev-vdW-DF2": -2.63, "r²SCAN+rVV10": -2.8, "optB88-vdW": -2.65, "RPBE": -1.74}, {"member": "CsCl-type RuSi(110)", "rev-vdW-DF2": -3.1, "r²SCAN+rVV10": -3.28, "optB88-vdW": -3.05, "RPBE": -2.16}, {"member": "Cu(111)", "rev-vdW-DF2": -2.23, "r²SCAN+rVV10": -2.58, "optB88-vdW": -2.25, "RPBE": -1.31}, {"member": "HfSi(210)", "rev-vdW-DF2": -3.28, "r²SCAN+rVV10": -3.3, "optB88-vdW": -3.34, "RPBE": -2.15}, {"member": "Ir(111)", "rev-vdW-DF2": -3.33, "r²SCAN+rVV10": -3.68, "optB88-vdW": -3.36, "RPBE": -2.21}, {"member": "IrSi(011)", "note": "In DFT 4 of its 5 starts didn't stay whole, and the lowest of those became SiHCl* + Cl*, so this minimum may be a high and short-lived one, whose energy is no guide to how strongly the face binds it.", "rev-vdW-DF2": -3.3, "r²SCAN+rVV10": -3.62, "optB88-vdW": -3.23, "RPBE": -2.3}, {"member": "MnP-type RhSi(011)", "note": "In DFT 4 of its 5 starts didn't stay whole, and the lowest of those became SiHCl* + Cl*, so this minimum may be a high and short-lived one, whose energy is no guide to how strongly the face binds it.", "rev-vdW-DF2": -3.05, "r²SCAN+rVV10": -3.23, "optB88-vdW": -3.02, "RPBE": -2.01}, {"member": "Mo(110)", "note": "In DFT 1 of its 2 starts didn't stay whole, and the lowest of those became SiHCl* + Cl*, so this minimum may be a high and short-lived one, whose energy is no guide to how strongly the face binds it.", "rev-vdW-DF2": -3.74, "r²SCAN+rVV10": -3.98, "optB88-vdW": -3.71, "RPBE": -2.77}, {"member": "Mo(111)", "note": "In DFT 1 of its 2 starts didn't stay whole, and the lowest of those became SiH* + 2 Cl*, so this minimum may be a high and short-lived one, whose energy is no guide to how strongly the face binds it.", "rev-vdW-DF2": -3.89, "r²SCAN+rVV10": -4.21, "optB88-vdW": -3.91, "RPBE": -2.9}, {"member": "Mo(321)", "rev-vdW-DF2": -4.46, "r²SCAN+rVV10": -4.81, "optB88-vdW": -4.35, "RPBE": -3.29}, {"member": "Mo₃Si(110)", "rev-vdW-DF2": -2.85, "r²SCAN+rVV10": -2.9, "optB88-vdW": -2.84, "RPBE": -2.02}, {"member": "Mo₅Si₃(110)", "rev-vdW-DF2": -3.19, "r²SCAN+rVV10": -3.31, "optB88-vdW": -3.21, "RPBE": -2.23}, {"member": "NbSi₂(10-12)", "rev-vdW-DF2": -2.49, "r²SCAN+rVV10": -2.58, "optB88-vdW": -2.51, "RPBE": -1.56}, {"member": "Ni(111)", "note": "In DFT 2 of its 5 starts didn't stay whole, and the lowest of those became SiCl2* + H*, so this minimum may be a high and short-lived one, whose energy is no guide to how strongly the face binds it.", "rev-vdW-DF2": -2.94, "r²SCAN+rVV10": -3.26, "optB88-vdW": -2.95, "RPBE": -1.73}, {"member": "NiSi(010)", "note": "In DFT 2 of its 6 starts didn't stay whole, and the lowest of those became SiHCl* + Cl*, so this minimum may be a high and short-lived one, whose energy is no guide to how strongly the face binds it.", "rev-vdW-DF2": -2.69, "r²SCAN+rVV10": -2.95, "optB88-vdW": -2.7, "RPBE": -1.53}, {"member": "NiSi(111)", "rev-vdW-DF2": -2.65, "r²SCAN+rVV10": -2.81, "optB88-vdW": -2.76, "RPBE": -1.89}, {"member": "NiSi₂(111)", "rev-vdW-DF2": -2.42, "r²SCAN+rVV10": -2.57, "optB88-vdW": -2.54, "RPBE": -1.64}, {"member": "PtSi(011)", "rev-vdW-DF2": -2.63, "r²SCAN+rVV10": -2.85, "optB88-vdW": -2.72, "RPBE": -1.92}, {"member": "Rh(100)", "rev-vdW-DF2": -3.55, "r²SCAN+rVV10": -3.96, "optB88-vdW": -3.53, "RPBE": -2.24}, {"member": "Rh(111)", "rev-vdW-DF2": -3.35, "r²SCAN+rVV10": -3.73, "optB88-vdW": -3.36, "RPBE": -2.08}, {"member": "Rh(211)", "note": "In DFT 3 of its 5 starts didn't stay whole, and the lowest of those became SiCl2* + H*, so this minimum may be a high and short-lived one, whose energy is no guide to how strongly the face binds it.", "rev-vdW-DF2": -3.66, "r²SCAN+rVV10": -4.06, "optB88-vdW": -3.62, "RPBE": -2.58}, {"member": "Ru(0001)", "rev-vdW-DF2": -4.02, "r²SCAN+rVV10": -4.42, "optB88-vdW": -3.93, "RPBE": -2.92}, {"member": "TaSi₂(10-12)", "note": "In DFT 1 of its 5 starts didn't stay whole, and the lowest of those became SiCl* + Cl* + H*, so this minimum may be a high and short-lived one, whose energy is no guide to how strongly the face binds it.", "rev-vdW-DF2": -2.46, "r²SCAN+rVV10": -2.57, "optB88-vdW": -2.48, "RPBE": -1.51}, {"member": "TiSi(210)", "rev-vdW-DF2": -3.04, "r²SCAN+rVV10": -3.01, "optB88-vdW": -3.07, "RPBE": -1.87}, {"member": "Ti₅Si₃(0001)", "note": "It has no spin in r²SCAN+rVV10, which would make the slab a stronger magnet. Its energy includes rev-vdW-DF2's change with spin less the clean slab's, of -0.01 eV. It had the program's warning on its electronic state: unconfirmed state. In DFT 1 of its 3 starts didn't stay whole, and the lowest of those became SiH* + 2 Cl*, so this minimum may be a high and short-lived one, whose energy is no guide to how strongly the face binds it.", "rev-vdW-DF2": -4.16, "r²SCAN+rVV10": -4.31, "optB88-vdW": -4.12, "RPBE": -2.94}, {"member": "W(110)", "note": "In DFT 1 of its 5 starts didn't stay whole, and the lowest of those became SiHCl* + Cl*, so this minimum may be a high and short-lived one, whose energy is no guide to how strongly the face binds it.", "rev-vdW-DF2": -3.83, "r²SCAN+rVV10": -4.16, "optB88-vdW": -3.77, "RPBE": -2.86}, {"member": "ZrSi₂(021)", "rev-vdW-DF2": -2.72, "r²SCAN+rVV10": -2.86, "optB88-vdW": -2.76, "RPBE": -1.83}, {"member": "hexagonal MoSi₂(10-11)", "note": "In DFT 2 of its 5 starts didn't stay whole, and the lowest of those became SiCl2* + H*, so this minimum may be a high and short-lived one, whose energy is no guide to how strongly the face binds it.", "rev-vdW-DF2": -2.3, "r²SCAN+rVV10": -2.35, "optB88-vdW": -2.32, "RPBE": -1.31}, {"member": "tetragonal MoSi₂(110)", "rev-vdW-DF2": -3.06, "r²SCAN+rVV10": -3.0, "optB88-vdW": -3.06, "RPBE": -1.8}, {"member": "tetragonal MoSi₂(112)", "note": "In DFT 1 of its 5 starts didn't stay whole, and the lowest of those became SiHCl* + Cl*, so this minimum may be a high and short-lived one, whose energy is no guide to how strongly the face binds it.", "rev-vdW-DF2": -2.61, "r²SCAN+rVV10": -2.74, "optB88-vdW": -2.72, "RPBE": -1.91}, {"member": "tetragonal WSi₂(112)", "note": "In DFT 1 of its 5 starts didn't stay whole, and the lowest of those became SiCl2* + H*, so this minimum may be a high and short-lived one, whose energy is no guide to how strongly the face binds it.", "rev-vdW-DF2": -2.65, "r²SCAN+rVV10": -2.79, "optB88-vdW": -2.75, "RPBE": -1.94}, {"member": "δ-Ni₂Si(100)", "rev-vdW-DF2": -3.38, "r²SCAN+rVV10": -3.76, "optB88-vdW": -3.24, "RPBE": -2.33}], "agreement": {"margin": 0.05, "all methods but RPBE": {"on_each_member's_sign": {"agree": 37, "disagree": 0}, "on_each_pair's_order": {"agree": 579, "disagree": 24, "too_close_to_tell": 63}}, "all methods": {"on_each_member's_sign": {"agree": 37, "disagree": 0}, "on_each_pair's_order": {"agree": 543, "disagree": 61, "too_close_to_tell": 62}}, "r²SCAN+rVV10 against rev-vdW-DF2": {"on_each_member's_sign": {"agree": 37, "disagree": 0}, "on_each_pair's_order": {"agree": 595, "disagree": 12, "too_close_to_tell": 59}, "mean_difference": -0.201, "mean_absolute_difference_as_percent_of_the_mean_size": 6.7, "mean_absolute_difference_in_changes_between_members_as_percent_of_their_mean_size": 24.3}, "optB88-vdW against rev-vdW-DF2": {"on_each_member's_sign": {"agree": 37, "disagree": 0}, "on_each_pair's_order": {"agree": 609, "disagree": 2, "too_close_to_tell": 55}, "mean_difference": -0.00351, "mean_absolute_difference_as_percent_of_the_mean_size": 1.5, "mean_absolute_difference_in_changes_between_members_as_percent_of_their_mean_size": 10.7}, "RPBE against rev-vdW-DF2": {"on_each_member's_sign": {"agree": 37, "disagree": 0}, "on_each_pair's_order": {"agree": 572, "disagree": 30, "too_close_to_tell": 64}, "mean_difference": 1.0, "mean_absolute_difference_as_percent_of_the_mean_size": 32.6, "mean_absolute_difference_in_changes_between_members_as_percent_of_their_mean_size": 29.3}}}]}